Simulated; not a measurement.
{"material": "amorphous Si₇₅Al₂₅ oxynitride with 73% N", "nominal_atomic_percent": {"Al": 10.53, "N": 42.25, "O": 15.62, "Si": 31.6}, "how_its_cells_were_made": "The learned potential PET-MAD-S 1.6 cooled 6 melts of about 102 atoms (starting temperature 3700 to 4300 K) at 82 to 94 K/ps, with its pressure corrected to DFT's, to 45% of their starting temperature, and then to 300 K in a few ps. VASP, in r²SCAN+rVV10 without spin, then relaxed each glass's atoms and volume at 0 K. Springs kept the hot anions from pairing. So fast a quench leaves more disorder than a real glass has, and the composition may really crystallise or unmix.", "cell": "Number 1 of 6. One cell's values scatter about the glass's.", "atoms_in_the_cell": {"Al": 11, "N": 43, "O": 16, "Si": 32}, "structure": {"method": "A learned potential's quench, last relaxed in r²SCAN+rVV10 by our DFT code.", "cubic_cell_side_angstrom": 10.398, "positions_angstrom": {"Al": [[7.72, 8.03, 4.39], [2.58, 3.35, 7.55], [9.4, 1.8, 0.17], [3.86, 1.28, 2.57], [3.9, 3.56, 4.57], [1.48, 2.08, 3.84], [0.83, 7.83, 2.16], [7.11, 0.18, 9.55], [2.82, 3.65, 0.17], [6.58, 4.88, 0.75], [7.71, 3.92, 6.15]], "N": [[0.67, 0.93, 0.33], [7.47, 3.12, 3.35], [6.79, 2.5, 6.91], [8.34, 1.42, 9.17], [4.03, 6.86, 5.81], [5.44, 5.81, 7.92], [7.64, 7.65, 8.8], [9.53, 4.82, 2.37], [2.09, 0.47, 2.9], [0.94, 0.35, 7.91], [2.6, 5.09, 8.3], [0.84, 0.89, 5.09], [4.74, 3.25, 8.83], [6.5, 5.11, 5.34], [0.6, 5.87, 6.15], [6.04, 6.77, 0.2], [8.34, 1.14, 1.63], [1.0, 3.02, 6.71], [8.81, 7.1, 0.87], [7.63, 4.95, 9.58], [1.87, 7.91, 7.56], [7.23, 9.43, 0.6], [0.11, 2.62, 2.74], [9.22, 3.89, 5.08], [1.83, 4.41, 1.42], [5.41, 0.79, 9.54], [5.66, 0.92, 2.33], [3.03, 9.58, 5.45], [7.26, 9.12, 3.02], [9.94, 3.56, 10.33], [4.25, 3.92, 6.35], [6.99, 5.66, 2.46], [7.21, 10.12, 7.65], [10.1, 9.39, 2.19], [4.64, 9.08, 7.55], [2.99, 10.2, 9.57], [1.37, 6.59, 3.38], [3.62, 1.79, 4.37], [9.12, 6.99, 3.93], [7.12, 8.2, 6.07], [10.33, 6.01, 8.87], [4.35, 4.92, 0.11], [4.01, 1.33, 7.14]], "O": [[3.81, 2.27, 0.93], [2.21, 2.49, 9.19], [9.16, 1.39, 6.54], [0.03, 8.63, 9.49], [6.35, 2.97, 0.82], [9.65, 8.74, 7.08], [0.97, 6.83, 0.77], [1.97, 9.04, 1.29], [5.56, 0.02, 5.35], [3.53, 7.54, 10.21], [3.7, 6.29, 2.23], [0.71, 8.55, 4.8], [5.0, 4.04, 3.33], [4.57, 9.14, 1.46], [2.4, 4.17, 3.93], [9.08, 4.22, 7.5]], "Si": [[0.38, 1.4, 6.6], [6.48, 4.57, 3.68], [8.5, 9.88, 2.0], [6.7, 6.22, 8.94], [8.63, 6.2, 2.43], [4.27, 0.12, 8.44], [8.09, 8.58, 7.43], [9.19, 3.5, 3.46], [1.65, 0.92, 9.38], [0.23, 3.89, 1.49], [10.21, 7.13, 10.15], [7.44, 7.8, 0.15], [1.61, 9.91, 4.58], [0.61, 9.03, 7.99], [9.26, 4.62, 9.16], [4.35, 6.48, 0.75], [3.3, 9.03, 0.37], [6.01, 9.41, 6.54], [10.33, 4.28, 6.26], [0.35, 6.9, 4.68], [7.92, 1.38, 7.56], [4.25, 4.95, 8.8], [4.01, 0.6, 5.52], [5.06, 5.63, 6.22], [1.35, 6.23, 7.75], [2.36, 5.37, 2.75], [5.14, 2.69, 7.24], [5.12, 2.29, 10.24], [3.37, 8.2, 6.55], [6.03, 9.72, 1.95], [0.98, 10.4, 1.67], [6.98, 2.0, 2.17]]}}, "density": {"method": "The volume that VASP's r²SCAN+rVV10 gave after the learned potential's quench.", "known_error": "It was 4% from the measured density (root mean square) in 45 oxide glasses and dense films.", "g_per_cm3": 3.03}, "thermal_conductivity": {"method": "Calculated by the harmonic theory of Allen and Feldman, in r²SCAN+rVV10 without spin, by our plane-wave PAW DFT code. That relaxed the cell's atoms again at its volume, to 0.003 eV/Å, and found its force constants by perturbation theory, at 500 eV and Γ. They were interpolated to 4×4×4 wavevectors, with the long-ranged forces of the Born charges. A mode's diffusivity sums its couplings to the others by the heat flux, and we gave that sum's delta function a Gaussian's standard deviation of 1.7 meV, which is four spacings of the lower half of the modes. The modes have Bose–Einstein statistics, and the structure is frozen at every temperature. Anharmonicity, the long free paths of sound waves, any electrons' heat and a film's interfaces are left out.", "known_error": "It usually reads low, and it failed its check on films. For about 55 bulk oxide glasses at room temperature, it gave a median 0.8 of the measured value, and 0.65 to 1.1 for eight in ten. About a quarter of those were measured as diffusivities, which we multiplied by our own heat capacities. For 19 oxide and nitride films the median was 0.8 too, but that range was 0.5 to 1.6, and it predicted the changes between one laboratory's films no better than assuming none. In–Zn and In–Ga–Zn oxides read 0.45 to 0.75, and no oxide of Hf or Zr could be checked. Other temperatures are nearly unchecked, and the cold values can be much lower still, as Si₃N₄'s was at 100 K.", "cautions": ["Some of these results are doubtful; see the notes after them."], "at_300_k_w_per_m_k": 1.39, "along_x_y_and_z_at_300_k_w_per_m_k": [1.51, 1.36, 1.3], "by_temperature_w_per_m_k": {"100 K": 0.516, "150 K": 0.833, "200 K": 1.07, "250 K": 1.26, "300 K": 1.39, "400 K": 1.57, "500 K": 1.68, "600 K": 1.75}, "notes_on_the_results": {"cautions": ["In this cell, halving or doubling the Gaussian changes the value at 100 K by 14%."]}}, "dielectric_response": {"method": "Perturbation theory in r²SCAN+rVV10 by our DFT code, on a shifted 2×2×2 mesh, with the ions' part from the harmonic modes at Γ. One soft mode can dominate that part in a cell.", "known_error": "These weren't themselves checked against measurements. In 356 oxide cells both constants were a median 2% above those of a method in VASP, whose static constant erred by about 25% against measured oxides. That one was 1.6 to 1.8 times too high for five of nine films with much La or Zr, and only 0.4 to 0.6 of the four highest measured constants, those of Nb₂O₅, SrTa₂O₆, LaLuO₃ and a bismuth borate.", "electronic_dielectric_constant": 3.75, "static_dielectric_constant": 8.73, "mean_born_charges_e": {"Al": 2.82, "N": -2.39, "O": -2.03, "Si": 3.25}}, "run_times": ["r²SCAN+rVV10 relaxation, perturbation theory with a field and Allen–Feldman sums in our DFT code (102 atoms): 358 s on 16 vCPUs (AMD EPYC)."]}